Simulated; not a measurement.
{"material": "amorphous SiO₂/largely crystalline HfO₂ with an oxide layer of 50% Dy and 50% Y", "family": "dipole layers between amorphous silica and largely crystalline hafnia", "design": {"dopant": "Dy", "codopant": "Y", "share": 50}, "added_cations_1e14_per_cm2": {"Dy": 3.63, "Y": 3.63}, "method": "Learned potentials made this structure. NEP89 quenched the two films, and PET-MAD relaxed them, and then, with every mass set to 25 u, melted the middle of the stack at 5000 K, held it at 3200 K for 4.5 ps, cooled it to 1400 K in 9 ps and then to 100 K, and relaxed it. r²SCAN in our DFT code at 500 eV (PAW, Γ point, dipole correction) then relaxed it for up to 12 steps, towards 0.12 eV/Å. Atoms tagged 0 stayed where the potentials put them, and those tagged 2 moved as one body. The undoped stacks' and crystalline oxides' values were calculated beforehand in our DFT code, with the same PAW files. A threshold shift is the vacuum step of a blank, which is the same stack with a layer of HfO₂, less this stack's. The learned potential is poor for open 4f shells, so it melted Y in place of Dy, and only the DFT relaxation tells the two apart. There Dy is trivalent, with its 4f electrons held in the core, so their levels are left out of the gap.", "check_against_measurements": "This method missed its check: for six elements, differences between mean shifts were 0.32 V off, where 0.25 was allowed and predicting no change gives 0.44. That supports a large change's direction, and not its size. The other quantities are unchecked. Measured with Dy alone, in other stacks: about −0.25 V from a 1 nm cap, of which an unknown share reached the interface (Van Elshocht et al., Journal of Vacuum Science and Technology B 27, 209, 2009). Measured with Y alone, in other stacks: −0.14 V for 0.1 nm of its oxide, and −0.22 V for 0.7 nm (Zheng et al., IEEE Transactions on Electron Devices, 2022).", "limits": "There is no silicon channel, gate metal or fixed charge, and the layer was put at the interface by hand. The potentials have no explicit long-range electrostatics. PET-MAD's energies favour large dipoles more than r²SCAN's do, so it probably exaggerates differences between layers. The slab's free faces can set its gap. The melt's height is fixed by an assumed volume for each oxide, which the added thickness mostly repeats.", "note": "This is one small glass. Its step scatters from glass to glass by 0.6 to 1.2 V, depending on the layer, so only the mean of many is a prediction. A state's shares are as our DFT code divides it among the atoms, and another division would give other shares.", "caution": "Some of these results are doubtful; see the notes after them.", "zero_of_the_shifts": "The blank only adds HfO₂ to HfO₂, which should shift nothing, yet its vacuum step lies 0.26 ± 0.05 V from that of the stack with no layer, for an unknown cause. So the zero of these shifts is unsure by about that much, and those from the blank were mostly more negative than the measured ones.", "threshold_shift_of_all_cells_V": {"mean": -0.301, "standard_error": 0.07, "cells": 128, "mean_from_the_stack_with_no_layer": -0.036}, "r2SCAN": {"vacuum_step_hafnia_less_silica_eV": -1.297, "slab_gap_eV": 3.515, "highest_filled_state_shares": {"Si": 0.04, "O": 0.95, "Hf": 0.0, "Dy": 0.01, "Y": 0.0}, "lowest_empty_state_shares": {"Si": 0.0, "O": 0.52, "Hf": 0.48, "Dy": 0.0, "Y": 0.0}, "threshold_shift_V": 0.137, "largest_force_left_eV_per_angstrom": 0.063, "dopants": {"Dy": {"effective_coordination_number": 6.2, "oxygen_bond_angstrom": 2.3, "share_of_its_oxygens_on_Si": 0.35, "share_of_its_oxygens_on_Hf": 0.65}, "Y": {"effective_coordination_number": 6.11, "oxygen_bond_angstrom": 2.327, "share_of_its_oxygens_on_Si": 0.5, "share_of_its_oxygens_on_Hf": 0.55}}, "Si_O_Si_bridges": 41, "oxygens_on_one_Si": 14, "O_O_bonds": 0}, "structure_from_the_learned_potentials": {"cell_angstrom": [10.5, 10.5, 29.0], "elements": "Si Si O O Si O Si O Si Si O O O O O O Si O O Si O O Si O O O O O Si O O O O Si O O Si Si O O Si O Si Si O O Si Si O O O O O O Si O O O O O O O Si O O Si O Si Si O O Si O O O O O O Hf O Hf O O O Hf O O O O O O O Hf O O Hf O O O Hf O Hf Hf Hf Hf O Hf O Hf Hf O Hf O O O O O Hf O O Hf Hf O O Hf Hf O O O O O O O O O Hf Hf O O O Hf O Hf Hf Dy Y O Dy O O O O O O Y Y Dy Dy O O O O O Y", "tags": "01010000111000011101111001001111111001100001110001010110001110011110111022211112211121111122122211112122122121122121211221212111121112221121111211111111111111111111", "positions_angstrom": [[4.026, 0.804, 5.998], [9.044, 4.097, 10.581], [7.85, 9.579, 5.151], [8.761, 8.059, 11.746], [6.425, 9.243, 5.909], [7.815, 1.216, 8.365], [9.622, 6.257, 5.827], [5.628, 2.714, 8.645], [4.928, 7.701, 10.763], [2.954, 2.539, 10.716], [1.644, 5.917, 12.151], [0.784, 2.546, 5.306], [5.471, 4.987, 5.358], [0.204, 5.222, 5.126], [9.85, 6.064, 7.445], [5.477, 7.709, 9.215], [7.01, 2.229, 9.334], [1.972, 9.819, 9.278], [6.724, 6.075, 7.419], [6.438, 6.463, 8.905], [10.222, 4.504, 9.577], [3.634, 3.847, 10.051], [2.056, 6.686, 13.574], [9.876, 7.841, 5.48], [8.093, 5.905, 5.317], [6.262, 7.067, 11.624], [2.8, 4.302, 5.246], [1.184, 4.244, 7.319], [7.822, 6.867, 11.184], [6.645, 1.549, 10.744], [1.519, 6.15, 9.252], [2.292, 1.799, 9.422], [6.085, 3.049, 12.97], [4.759, 4.055, 8.923], [5.728, 5.164, 9.551], [3.598, 0.368, 7.531], [8.024, 10.09, 8.275], [2.063, 6.654, 10.725], [7.888, 6.736, 9.574], [4.524, 2.376, 5.841], [1.084, 0.961, 5.61], [5.212, 10.276, 5.525], [9.383, 9.387, 5.721], [8.88, 9.618, 11.166], [0.763, 7.376, 14.375], [1.97, 2.985, 11.892], [1.238, 4.073, 5.707], [2.177, 0.593, 8.32], [4.113, 4.438, 7.498], [5.819, 0.422, 13.049], [6.049, 7.687, 5.51], [3.671, 6.661, 10.706], [2.629, 0.649, 5.129], [8.05, 9.548, 9.777], [5.782, 1.696, 12.095], [6.734, 9.429, 7.511], [9.28, 9.691, 7.326], [1.032, 0.646, 7.197], [7.895, 3.548, 9.596], [9.342, 3.06, 11.763], [1.422, 8.098, 11.041], [10.432, 10.447, 5.028], [4.257, 4.004, 5.941], [4.171, 1.872, 11.662], [8.442, 5.373, 11.591], [1.414, 9.68, 10.797], [10.351, 10.144, 10.738], [0.467, 5.274, 8.339], [5.28, 8.007, 16.031], [8.432, 0.088, 12.321], [1.995, 0.046, 12.027], [6.55, 6.152, 5.824], [5.322, 9.511, 23.16], [7.788, 8.092, 21.817], [2.772, 9.634, 23.273], [9.025, 6.024, 17.628], [5.763, 1.274, 17.879], [0.082, 0.889, 21.252], [3.627, 5.586, 16.322], [10.295, 9.662, 23.316], [9.624, 1.088, 22.963], [6.287, 9.839, 19.601], [10.382, 7.769, 21.171], [3.185, 4.146, 17.822], [9.391, 4.425, 22.83], [8.446, 5.83, 14.887], [2.433, 5.343, 14.56], [3.342, 7.584, 13.473], [8.893, 8.797, 18.871], [0.075, 4.598, 21.182], [2.884, 6.292, 23.201], [7.812, 4.24, 21.646], [0.278, 9.286, 15.414], [0.388, 2.751, 23.11], [8.257, 6.117, 23.291], [6.544, 9.696, 21.59], [9.957, 3.488, 14.366], [9.285, 1.179, 18.264], [5.216, 4.851, 21.115], [7.419, 5.451, 16.547], [5.352, 1.036, 21.354], [5.449, 7.912, 19.112], [4.027, 7.974, 22.711], [1.717, 2.747, 21.584], [5.898, 2.468, 16.261], [2.54, 8.001, 21.297], [1.428, 9.698, 21.667], [6.226, 8.459, 17.297], [4.079, 0.788, 22.964], [0.7, 0.838, 18.774], [3.85, 9.117, 18.952], [9.449, 7.767, 22.868], [0.197, 6.177, 23.172], [5.296, 7.927, 21.116], [2.617, 4.539, 21.356], [2.841, 0.948, 18.037], [5.605, 1.478, 23.972], [4.739, 4.344, 19.188], [0.896, 8.579, 17.164], [8.474, 2.697, 23.672], [6.753, 6.066, 21.774], [1.303, 4.491, 18.492], [7.863, 0.607, 22.242], [1.245, 2.692, 19.524], [4.146, 4.675, 22.866], [9.191, 7.073, 19.361], [8.822, 9.122, 15.871], [0.172, 3.805, 17.093], [7.201, 6.586, 19.738], [3.303, 2.752, 23.035], [1.303, 9.581, 19.601], [1.1, 6.4, 19.429], [6.127, 4.169, 17.791], [5.376, 6.504, 23.148], [2.557, 0.883, 21.443], [1.51, 6.202, 21.603], [4.471, 0.75, 19.255], [4.181, 6.356, 18.719], [5.835, 4.03, 23.652], [4.146, 2.628, 19.813], [2.614, 1.011, 15.96], [7.55, 3.614, 15.744], [2.23, 7.909, 18.323], [6.664, 2.545, 22.732], [7.576, 10.07, 14.225], [8.071, 4.078, 13.509], [10.011, 0.478, 14.434], [3.896, 9.668, 13.242], [1.924, 2.276, 14.593], [5.682, 6.397, 15.931], [1.75, 6.048, 17.051], [5.595, 8.923, 14.78], [7.415, 1.096, 15.807], [4.618, 4.032, 15.488], [3.569, 3.297, 13.7], [0.363, 1.746, 12.842], [9.549, 2.063, 16.055], [7.732, 10.214, 17.714], [2.29, 9.903, 14.94], [0.696, 0.687, 16.721], [3.725, 7.756, 16.527], [4.52, 9.116, 11.286], [4.447, 1.494, 15.233], [0.078, 5.421, 15.511]]}, "structure_after_r2SCAN": {"cell_angstrom": [10.5, 10.5, 29.0], "elements": "Si Si O O Si O Si O Si Si O O O O O O Si O O Si O O Si O O O O O Si O O O O Si O O Si Si O O Si O Si Si O O Si Si O O O O O O Si O O O O O O O Si O O Si O Si Si O O Si O O O O O O Hf O Hf O O O Hf O O O O O O O Hf O O Hf O O O Hf O Hf Hf Hf Hf O Hf O Hf Hf O Hf O O O O O Hf O O Hf Hf O O Hf Hf O O O O O O O O O Hf Hf O O O Hf O Hf Hf Dy Y O Dy O O O O O O Y Y Dy Dy O O O O O Y", "tags": "01010000111000011101111001001111111001100001110001010110001110011110111022211112211121111122122211112122122121122121211221212111121112221121111211111111111111111111", "positions_angstrom": [[4.026, 0.804, 5.998], [9.031, 4.083, 10.568], [7.85, 9.579, 5.151], [8.612, 8.075, 11.845], [6.425, 9.243, 5.909], [7.815, 1.216, 8.365], [9.622, 6.257, 5.827], [5.628, 2.714, 8.645], [4.849, 7.599, 10.757], [2.903, 2.465, 10.671], [1.534, 5.71, 12.021], [0.784, 2.546, 5.306], [5.471, 4.987, 5.358], [0.204, 5.222, 5.126], [9.85, 6.064, 7.445], [5.44, 7.672, 9.227], [6.991, 2.21, 9.335], [1.969, 9.834, 9.308], [6.724, 6.075, 7.419], [6.422, 6.442, 8.908], [10.199, 4.529, 9.575], [3.628, 3.782, 10.072], [1.939, 6.312, 13.514], [9.876, 7.841, 5.48], [8.093, 5.905, 5.317], [6.191, 7.02, 11.65], [2.8, 4.302, 5.246], [1.184, 4.244, 7.319], [7.755, 6.81, 11.231], [6.598, 1.463, 10.7], [1.546, 6.13, 9.193], [2.219, 1.836, 9.348], [5.909, 2.699, 13.004], [4.738, 4.035, 8.931], [5.715, 5.142, 9.555], [3.598, 0.368, 7.531], [8.024, 10.09, 8.275], [2.044, 6.542, 10.699], [7.853, 6.73, 9.621], [4.524, 2.376, 5.841], [1.084, 0.961, 5.61], [5.212, 10.276, 5.525], [9.383, 9.387, 5.721], [8.848, 9.604, 11.163], [0.591, 6.901, 14.301], [1.886, 2.779, 11.864], [1.238, 4.073, 5.707], [2.177, 0.593, 8.32], [4.113, 4.438, 7.498], [5.747, 0.077, 12.893], [6.049, 7.687, 5.51], [3.65, 6.503, 10.694], [2.629, 0.649, 5.129], [8.086, 9.497, 9.752], [5.67, 1.411, 12.018], [6.734, 9.429, 7.511], [9.28, 9.691, 7.326], [1.032, 0.646, 7.197], [7.864, 3.534, 9.606], [9.335, 2.985, 11.683], [1.411, 7.991, 11.011], [10.432, 10.447, 5.028], [4.257, 4.004, 5.941], [4.093, 1.663, 11.528], [8.379, 5.311, 11.612], [1.447, 9.577, 10.823], [10.367, 10.058, 10.839], [0.467, 5.274, 8.339], [5.114, 7.379, 15.83], [8.366, 0.156, 12.235], [1.992, -0.111, 12.098], [6.55, 6.152, 5.824], [5.045, 8.763, 22.992], [7.51, 7.344, 21.649], [2.495, 8.887, 23.105], [8.812, 5.405, 17.486], [5.496, 0.592, 17.655], [-0.196, 0.156, 21.082], [3.412, 5.014, 16.257], [10.018, 8.914, 23.148], [9.346, 0.34, 22.795], [6.045, 9.122, 19.418], [10.104, 7.046, 21.019], [2.887, 3.459, 17.716], [9.113, 3.678, 22.662], [8.234, 5.348, 14.825], [2.326, 4.926, 14.422], [3.181, 7.274, 13.45], [8.636, 8.142, 18.716], [-0.2, 3.856, 21.014], [2.606, 5.544, 23.032], [7.534, 3.492, 21.478], [0.111, 8.803, 15.283], [0.11, 2.003, 22.941], [7.979, 5.37, 23.123], [6.266, 8.948, 21.422], [9.731, 3.006, 14.288], [9.018, 0.496, 18.112], [4.932, 4.122, 20.942], [7.163, 4.884, 16.433], [5.074, 0.288, 21.186], [5.213, 7.202, 18.928], [3.749, 7.226, 22.543], [1.439, 1.999, 21.416], [5.695, 1.855, 16.078], [2.262, 7.253, 21.129], [1.151, 8.95, 21.498], [6.106, 7.637, 17.14], [3.801, 0.04, 22.796], [0.41, 0.132, 18.634], [3.61, 8.416, 18.831], [9.172, 7.019, 22.7], [-0.081, 5.43, 23.004], [5.018, 7.188, 20.942], [2.34, 3.791, 21.188], [2.59, 0.24, 17.933], [5.327, 0.73, 23.803], [4.477, 3.612, 19.012], [0.7, 8.017, 17.017], [8.197, 1.95, 23.504], [6.475, 5.318, 21.605], [1.02, 3.816, 18.38], [7.585, -0.14, 22.074], [0.954, 1.981, 19.363], [3.869, 3.927, 22.697], [8.924, 6.422, 19.221], [8.644, 8.641, 15.714], [-0.094, 3.219, 16.959], [6.931, 5.882, 19.563], [3.026, 2.004, 22.866], [1.023, 8.851, 19.456], [0.824, 5.72, 19.298], [5.906, 3.498, 17.666], [5.098, 5.756, 22.979], [2.279, 0.135, 21.274], [1.233, 5.454, 21.434], [4.251, 0.034, 19.073], [3.962, 5.645, 18.486], [5.558, 3.283, 23.483], [3.917, 1.897, 19.661], [2.38, 0.563, 15.891], [7.327, 3.081, 15.601], [1.954, 7.28, 18.214], [6.387, 1.797, 22.564], [7.497, 9.612, 13.993], [7.9, 3.702, 13.386], [9.858, -0.017, 14.286], [3.797, 9.371, 13.322], [1.701, 1.879, 14.564], [5.445, 5.761, 15.622], [1.525, 5.441, 16.956], [5.498, 8.448, 14.713], [7.225, 0.531, 15.634], [4.352, 3.41, 15.488], [3.382, 2.828, 13.632], [0.196, 1.453, 12.768], [9.308, 1.511, 15.922], [7.482, 9.552, 17.494], [2.094, 9.462, 14.88], [0.46, 0.152, 16.588], [3.569, 7.168, 16.38], [4.31, 8.969, 11.276], [4.21, 0.886, 15.022], [-0.144, 4.923, 15.438]]}, "notes_on_the_results": {"known_limit": "Where our DFT code holds a lanthanide's 4f shell in the core, it uses pslibrary's PAW files with an added f projector. That projector was set by agreement with VASP, so a repeat in VASP isn't wholly independent. "}, "run_times": ["melt and quench of 2 cells with the learned potential PET-MAD, 64 runs (164 atoms): 2,441 to 5,552 s each on 4 vCPUs (AMD EPYC, Intel Xeon).", "r²SCAN relaxation in our DFT code, 128 runs (164 atoms): 108 to 2,228 s each on 16 vCPUs (AMD EPYC, Intel Xeon).", "HSE06 single point in our DFT code, 4 runs (164 atoms): 458 to 1,429 s each on 16 vCPUs (AMD EPYC, Intel Xeon)."]}